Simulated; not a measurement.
{"formula": "C8HF7N2", "space_group": "P3_2", "property": "relaxed structure and formation energy", "method": {"name": "r²SCAN+rVV10", "program": "dft", "known_error": "On molecular and organic crystals with hydrogen in our tests, none with a Hubbard U, it put 14 formation energies 0.1 eV per atom below their measured enthalpies, and made volumes 5% too small, on average. Its competing phases and elements may have used any of our builds. Put on one zero, their energies agreed within 0.13 meV per atom in nine of ten, but about one magnetic run in fifty ended in another state."}, "notes": ["DFT took every step of the relaxation. No distortion of lower symmetry was looked for, except any that an order of spins or orbitals brings, so the crystal may be unstable against one.", "The hull is built from a list of measured and predicted phases of these elements, in the same method. Most of those were relaxed by a learned potential and then loosely by DFT, which in a few left the potential's cell as it was.", "The cohesive energy is relative to free atoms, and not to free molecules.", "An organic compound can lie far above the hull and still keep, since its bonds change only over high barriers.", "The groups are judged by their atoms' distances, and leave out bonds to metals.", "A label such as C1 counts that element's sites, in the structure's order.", "The formation energy is relative to graphite, H₂ molecules, N₂ molecules and F₂ molecules.", "Our list of phases has no other structure of this formula, so none was compared.", "In a crystal of molecules, the gap in r²SCAN+rVV10 was typically 35 to 45% narrower than by G₀W₀ in our tests."], "caution": "Some of these results are doubtful; see the notes after them.", "values": {"formation_energy_eV_per_atom": -0.776, "energy_above_hull_meV_per_atom": 268, "cohesive_energy_eV_per_atom": 5.21, "band_gap_eV": 3.4, "gap_is_direct": true, "least_direct_gap_eV": 3.4, "density_g_per_cm3": 2.08, "volume_Å3_per_atom": 11.45, "magnetic_order": "none", "covalent_groups_of_non_metals_per_formula_unit": {"C8HF7N2": 1}, "dimensions_of_bonding": 0, "is_polar": true, "nearest_neighbours_Å": {"H–N": 1.03, "C–F": 1.33, "C–N": 1.33, "C–C": 1.37}, "neighbours": {"C1": "3 C (1 at 1.40, 1 at 1.41 and 1 at 1.42 Å)", "C2 and C4": "1 N at 1.33 to 1.36 Å and 2 C at 1.39 to 1.49 Å", "C3": "3 F at 1.34 Å and 1 C at 1.49 Å", "C5, C6, C7 and C8": "1 F at 1.33 Å and 2 C at 1.37 to 1.41 Å", "H": "1 N at 1.03 Å, facing 1 N at 1.86 Å (N–H···N 170°)", "N1": "1 C at 1.33 Å and 1 N at 1.34 Å (C–N–N 107°)", "N2": "1 H at 1.03 Å, 1 N at 1.34 Å and 1 C at 1.36 Å (N–N–C 111°)", "F1, F2, F3, F4, F5, F6 and F7": "1 C at 1.33 to 1.34 Å"}, "lowest_mixture_of_other_formulas": [{"formula": "CF4", "space_group": "C2/c", "share_of_atoms": 0.446, "formation_energy_eV_per_atom": -2.036, "structure_is_from": "the Materials Project"}, {"formula": "C", "share_of_atoms": 0.355}, {"formula": "N2", "space_group": "P4_2/mnm", "share_of_atoms": 0.103, "formation_energy_eV_per_atom": -0.047, "structure_is_from": "the Materials Project"}, {"formula": "NH4(HF)3F", "space_group": "R3c", "share_of_atoms": 0.095, "formation_energy_eV_per_atom": -1.365, "structure_is_from": "the Materials Project"}], "energy_above_that_mixture_meV_per_atom": 268}, "structure": {"cell": {"a": 12.856, "c": 4.321}, "sites": [["C", "3a", 0.0111, 0.3196, 0], ["C", "3a", 0.0898, 0.2952, 0.1743], ["C", "3a", 0.2064, 0.3827, 0.3219], ["C", "3a", 0.2826, 0.0775, 0.2271], ["C", "3a", 0.3596, 0.1693, 0.0287], ["C", "3a", 0.4165, -0.0046, 0.2467], ["C", "3a", 0.4647, 0.1732, 0.9452], ["C", "3a", 0.4934, 0.0874, 0.0555], ["H", "3a", 0.1275, 0.0951, 0.3091], ["N", "3a", 0.052, 0.1785, 0.178], ["N", "3a", 0.1735, 0.0492, 0.343], ["F", "3a", 0.0867, 0.5302, 0.005], ["F", "3a", 0.0791, 0.7539, 0.8362], ["F", "3a", 0.1538, 0.7087, 0.4435], ["F", "3a", 0.1958, 0.4634, 0.4964], ["F", "3a", 0.331, 0.2482, 0.9175], ["F", "3a", 0.4999, 0.4042, 0.295], ["F", "3a", 0.5406, 0.2571, 0.7511]], "relaxed_in": "r²SCAN+rVV10", "before_relaxation": {"source": "a measured one from the Crystallography Open Database", "space_group": "P3_2", "cell": {"a": 12.538, "c": 4.95}, "sites": [["C", "3a", 0.0029, 0.3236, 0], ["C", "3a", 0.0761, 0.2938, 0.1624], ["C", "3a", 0.1849, 0.375, 0.3337], ["C", "3a", 0.2893, 0.0767, 0.1964], ["C", "3a", 0.3661, 0.16, 0.0022], ["C", "3a", 0.435, 0.0069, 0.2718], ["C", "3a", 0.4737, 0.1642, 0.9473], ["C", "3a", 0.5098, 0.0886, 0.0865], ["H", "3a", 0.1375, 0.0857, 0.2321], ["N", "3a", 0.0447, 0.1758, 0.1349], ["N", "3a", 0.1761, 0.0488, 0.2849], ["F", "3a", 0.0678, 0.5359, 0.0642], ["F", "3a", 0.0981, 0.7875, 0.8385], ["F", "3a", 0.1608, 0.7162, 0.5196], ["F", "3a", 0.164, 0.4514, 0.483], ["F", "3a", 0.3317, 0.2316, 0.87], ["F", "3a", 0.4809, 0.3811, 0.3554], ["F", "3a", 0.5519, 0.2417, 0.7582]]}}, "measured": ["The calculation began from the structure of COD 7052141 (New Journal of Chemistry, 2007, doi:10.1039/b617988f)."], "notes_on_the_results": {"notes": ["Its volume ends 8% smaller and its cell's c ends 13% shorter than in the measured structure from which it began. The calculation leaves out thermal and zero-point expansion.", "The strongest bonds, judged by their lengths, form separate C₈HN₂F₇ groups, and the shortest contact between those is H–N at 1.86 Å. Between atoms other than H it is F–F at 2.54 Å.", "Started from a learned potential's guess instead, DFT ends with 54 of the 54 atoms over 0.15 Å from the places that are given, by up to 0.63 Å for F, in a cell that is strained by up to 14%. That is 7 meV lower for all 54 atoms together.", "No moments survive from a start with parallel spins.", "The band gap is direct, at K. The conduction bands are as low at M, to within 0.01 eV."]}, "run_times": {"relaxation_and_ground_state": ["The learned potential PET-MAD, first guess at the structure, which DFT may not use (54 atoms): 33 s on 4 vCPUs (AMD EPYC).", "r²SCAN+rVV10 single point, 2 runs (54 atoms, 20 k-points, spin-polarised): 17 to 25 s each on 16 vCPUs (Intel Xeon).", "r²SCAN+rVV10 relaxation, 6 runs (54 atoms): from 11 s (20 k-points, 2 steps) to 43 s (81 k-points, 2 steps) on 16 vCPUs (Intel Xeon), summing to 2.9 min.", "r²SCAN+rVV10 single point with band energies, 2 runs (54 atoms, 18 k-points): 26 s (bands at 27 k-points) and 27 s (bands at 14 k-points) on 16 vCPUs (Intel Xeon).", "Together these used 74 vCPU-minutes."]}}